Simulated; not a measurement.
{"formula": "K3SmAs2S8", "space_group": "C2/c", "property": "the gap and the moments in a hybrid functional", "method": {"name": "a hybrid functional, starting from the crystal as relaxed in r²SCAN+rVV10", "program": "dft", "settings": {"hybrid": "PBE0"}, "run_in": "PBE0", "as_run": ["The DFT code calculated the crystal as relaxed in r²SCAN+rVV10, with no atom moved, in PBE0, which has 25% exact exchange at every range, with the rest of exchange and correlation from PBE."], "in_general": "Bands and any moments are made self-consistent in the hybrid from the ground state's magnetic order, with atoms held and without spin–orbit coupling. The less a crystal screens, the more exact exchange it needs. In our tests against 125 nonmagnetic solids' measured gaps, HSE06 was mostly nearer where PBE0 gave under 5 eV, which averaged 0.5 too wide. PBE0 was nearer above. Beyond 6.5 eV both fell short. The DFT code gives the levels and the moments, and our own scripts find the band edges among them.", "caveats": ["The 4f electrons of Sm are held in the core, so these bands lack their levels, some of which may really lie inside a gap.", "Our PAW files hold the 4f electrons of Sm in the core, as those of a trivalent ion, so its 4f moments and levels are left out unless a method treats that shell by name."]}, "notes": ["The DFT code calculated the crystal as relaxed in r²SCAN+rVV10, with no atom moved, in PBE0, which has 25% exact exchange at every range, with the rest of exchange and correlation from PBE.", "The 4f electrons of Sm are held in the core, so these bands lack their levels, some of which may really lie inside a gap."], "structure": {"cell": {"a": 10.365, "b": 18.595, "c": 8.753, "beta": 116.46}, "sites": [["K", "4a", 0, 0, 0], ["K", "4e", 0, 0.2362, 0.25], ["K", "4e", 0, 0.4957, 0.25], ["Sm", "4e", 0, 0.7435, 0.25], ["As", "8f", 0.219, 0.3785, 0.1047], ["S", "8f", 0.0118, 0.3576, 0.5161], ["S", "8f", 0.1833, 0.1755, 0.6488], ["S", "8f", 0.2005, 0.1714, 0.0618], ["S", "8f", 0.2456, 0.0085, 0.872]], "relaxed_in": "r²SCAN+rVV10", "starting_structure": "a measured one from the Crystallography Open Database"}, "values": {"band_gap_by_PBE0_in_eV": 3.48}, "notes_on_the_results": {"notes": ["Band gap (PBE0): 3.48 eV, indirect, from the zone-boundary point k = (0, 1, 0) to Γ. The least direct gap is 3.62 eV, at the zone-boundary point k = (0, 1, 0). r²SCAN+rVV10's own gap is 2.00 eV, and its least direct gap is 2.13 eV. Here k is in the reciprocal axes of the conventional cell."]}, "run_times": {"this_calculation": ["PBE0 single point with band energies (28 atoms, 12 k-points, bands at 3 k-points): 94 s on 32 vCPUs (AMD EPYC)."]}}